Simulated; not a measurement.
{"formula": "Zr2RhGa", "space_group": "P2_1/m", "property": "optical response and colour of a metal", "method": {"name": "r²SCAN", "program": "dft", "known_error": "In our tests on 21 metals, its reflectance near 633 nm missed the measured one by 4 percentage points in the median, but by 19 to 28 in copper, TiN and AuAl₂, and in an earlier test by 38 in VN."}, "notes": ["The spectrum is that of independent particles, without local fields or spin–orbit coupling. The free electrons' damping isn't calculated, but taken as 0.1 eV. The transitions between bands are smeared by 0.1 eV, and their lifetimes, which would smooth peaks and dips, are left out.", "A reflectance is a flat surface's at normal incidence, and the colour is that of its mirror reflection in daylight. They and ε are means over polarisations. The film is free-standing and has that mean ε, and the sunlight is AM1.5G. The sphere is far smaller than the wavelength, and a value for a range is a mean over photon energy.", "The lowest plasmon is taken as the first energy at which ε₁ rises through zero with an ε₂ under 2, or under 5 if that zero is sharp. The strongest peak of energy loss can lie far higher. Over 8 eV ε₁ often grazes zero, so the plasmon can be many eV wide, and another zero could have counted. Its energy hasn't been tested against measurement."], "values": {"unscreened_plasma_energy_of_free_electrons_eV": 2.94, "least_unscreened_plasma_energy_over_polarisations_eV": 2.43, "polarisation_of_plasmon_and_onset": "in the direction in which the crystal conducts best", "lowest_plasmon_eV": 15.29, "interband_onset_eV": null, "reflectance_percent": {"450 nm": 46, "550 nm": 49, "633 nm": 54, "650 nm": 55}, "permittivity_at_633_nm": {"ε1": -0.83, "ε2": 19}, "interband_ε2": {"0.5 eV": 66, "0.75 eV": 47, "1 eV": 35, "1.25 eV": 28, "1.5 eV": 26, "2 eV": 19, "3 eV": 14, "5 eV": 10}, "plasmonic_quality_−ε1/ε2_at_633_nm": 0.04, "colour_CIELAB": {"L*": 76, "a*": 2, "b*": 4, "C*": 5}, "sunlight_absorbed_by_an_opaque_piece_percent": 44, "daylight_through_a_10_nm_film_percent": 27, "width_of_hyperbolic_range_eV": 0.0, "absorption_of_a_small_sphere_in_water_um2_per_um3": {"400 to 700 nm": 15, "700 to 1350 nm": 5.1}, "mean_interband_ε2_from_800_to_2500_nm": 38}, "structure": {"cell": {"a": 5.544, "b": 4.181, "c": 7.018, "beta": 111.38}, "sites": [["Zr", "2e", 0.2003, 0.25, 0.4355], ["Zr", "2e", 0.2277, 0.25, 0.9158], ["Rh", "2e", 0.6524, 0.25, 0.2954], ["Ga", "2e", 0.6796, 0.25, 0.7894]], "relaxed_in": "r²SCAN", "starting_structure": "a calculated one from the Alexandria database"}, "ground_state": {"method": "r²SCAN", "program": "dft", "energy_above_hull_meV_per_atom": 66, "magnetic_order": "none"}, "notes_on_the_results": {"notes": ["The free electrons' plasma energy is 2.94 eV (3.2 along c, 3.1 along b and 2.4 perpendicular to the bc plane). The plasmon is given for light polarised in the direction in which the crystal conducts best. That polarisation's ε₁ first rises through zero at 2.61 eV, but with an ε₂ of 14 that is too damped to count as a plasmon. The lowest zero that is sharp, or has little loss, is the plasmon at 15.29 eV.", "For light polarised in the direction in which the crystal conducts best, the ε₂ of the transitions between bands is already over 1 at 0.3 eV, the lowest energy that is looked at, so no onset is given. A clear window, in which it stays under 1 just above the plasmon, is looked for only where the plasmon lies under 5 eV.", "At 633 nm, by axis, ε is −3.1 + 20i at 10° from c, −0.27 + 21i along b and 0.93 + 17i nearly perpendicular to the bc plane. Depending on the polarisation, the reflectance runs from 50 to 57%, a contrast of 7 points.", "The absorption of a small sphere of it in water has no strong, clear peak between 0.5 and 5 eV, but rises to 52 μm² per μm³ by 5 eV. The sphere's plasmon needs ε₁ near −3.5 and a small ε₂.", "From 0.64 eV to 2.66 eV, ε₁ is negative for one polarisation and positive for another, and that is the widest of several such stretches. But to count as hyperbolic it has to be larger in size than ε₂ in both, and no such range is 0.05 eV wide. Within that stretch it comes nearest at 1.44 eV, where ε is −4.4 + 29i perpendicular to the ab plane and 5.3 + 26i along b."]}, "run_times": {"this_property": ["r²SCAN single point with independent-particle optics (8 atoms, 384 k-points, 96-point k-mesh for the optics, 131 bands, k·p interpolation between the k-points): 2.0 min on 4 vCPUs (AMD EPYC)."]}}